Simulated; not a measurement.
{"formula": "Ba4Pd2Ag5", "space_group": "P2/m", "property": "optical response and colour of a metal", "method": {"name": "r²SCAN", "program": "dft", "known_error": "In our tests on 21 metals, its reflectance near 633 nm missed the measured one by 4 percentage points in the median, but by 19 to 28 in copper, TiN and AuAl₂, and in an earlier test by 38 in VN."}, "notes": ["The spectrum is that of independent particles, without local fields or spin–orbit coupling. The free electrons' damping isn't calculated, but taken as 0.1 eV. The transitions between bands are smeared by 0.1 eV, and their lifetimes, which would smooth peaks and dips, are left out.", "A reflectance is a flat surface's at normal incidence, and the colour is that of its mirror reflection in daylight. They and ε are means over polarisations. The film is free-standing and has that mean ε, and the sunlight is AM1.5G. The sphere is far smaller than the wavelength, and a value for a range is a mean over photon energy.", "r²SCAN puts the filled d bands of Ag too high, so any transitions from them begin too low, in a true metal by some tenths of an eV.", "The lowest plasmon is taken as the first energy at which ε₁ rises through zero with an ε₂ under 2, or under 5 if that zero is sharp. The strongest peak of energy loss can lie far higher."], "structure": {"cell": {"a": 7.79, "b": 4.506, "c": 9.295, "beta": 92.31}, "sites": [["Ba", "2m", 0.256, 0, 0.3816], ["Ba", "2m", 0.2805, 0, 0.851], ["Pd", "2n", 0.4373, 0.5, 0.6332], ["Ag", "1b", 0, 0.5, 0], ["Ag", "2n", 0.0828, 0.5, 0.6346], ["Ag", "2n", 0.361, 0.5, 0.1148]], "relaxed_in": "r²SCAN", "starting_structure": "a calculated one from the Alexandria database"}, "values": {"unscreened_plasma_energy_of_free_electrons_eV": 3.16, "least_unscreened_plasma_energy_over_polarisations_eV": 2.68, "polarisation_of_plasmon_and_onset": "in the direction in which the crystal conducts best", "lowest_plasmon_eV": 7.23, "interband_onset_eV": null, "reflectance_percent": {"450 nm": 43, "550 nm": 45, "633 nm": 46, "650 nm": 47}, "permittivity_at_633_nm": {"ε1": -0.99, "ε2": 11}, "interband_ε2": {"0.5 eV": 31, "0.75 eV": 25, "1 eV": 16, "1.25 eV": 18, "1.5 eV": 15, "2 eV": 10, "3 eV": 7.4, "5 eV": 3.4}, "plasmonic_quality_−ε1/ε2_at_633_nm": 0.09, "colour_CIELAB": {"L*": 73, "a*": 0, "b*": 2, "C*": 2}, "sunlight_absorbed_by_an_opaque_piece_percent": 50, "daylight_through_a_10_nm_film_percent": 42, "width_of_hyperbolic_range_eV": 0.0, "absorption_of_a_small_sphere_in_water_um2_per_um3": {"400 to 700 nm": 26, "700 to 1350 nm": 8.8}, "mean_interband_ε2_from_800_to_2500_nm": 21}, "ground_state": {"method": "r²SCAN", "program": "dft", "energy_above_hull_meV_per_atom": 75, "magnetic_order": "none"}, "notes_on_the_results": {"notes": ["The free electrons' plasma energy is 3.16 eV (3.8 at 42° from a, 2.9 along b and 2.7 at 40° from c). The plasmon is given for light polarised in the direction in which the crystal conducts best. That polarisation's ε₁ first rises through zero at 6.83 eV, but with an ε₂ of 2.0 that is too damped to count as a plasmon. With such a loss a zero counts only if its width is under a fifth of its energy, and this one's width is more than that energy. The lowest zero that is sharp, or has little loss, is the plasmon at 7.23 eV.", "For light polarised in the direction in which the crystal conducts best, the ε₂ of the transitions between bands is already over 1 at 0.3 eV, the lowest energy that is looked at, so no onset is given. A clear window, in which it stays under 1 just above the plasmon, is looked for only where the plasmon lies under 5 eV.", "At 633 nm, by axis, ε is −4.8 + 11i at 46° from a, −3.6 + 14i at 43° from c and 5.4 + 7.4i along b. Depending on the polarisation, the reflectance runs from 31 to 55%, a contrast of 24 points.", "The absorption of a small sphere of it in water has no strong, clear peak between 0.5 and 5 eV, but rises to 84 μm² per μm³ by 5 eV. The sphere's plasmon needs ε₁ near −3.5 and a small ε₂.", "From 0.99 eV to 4.16 eV, ε₁ is negative for one polarisation and positive for another, and that is the widest of several such stretches. But to count as hyperbolic it has to be larger in size than ε₂ in both, and no such range is 0.05 eV wide. Within that stretch it comes nearest at 1.66 eV, where ε is −8.4 + 14i at 37° from a and 4.2 + 6.8i along b."]}, "run_times": {"this_property": ["r²SCAN single point with independent-particle optics (11 atoms, 192 k-points, 96-point k-mesh for the optics, 206 bands, k·p interpolation between the k-points): 41 s on 16 vCPUs (AMD EPYC)."]}}